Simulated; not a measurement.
{"formula": "Hg3SeS2", "space_group": "Cc", "property": "Seebeck coefficient against doping and temperature", "of": {"carriers": "holes"}, "method": {"name": "Boltzmann equation at a constant relaxation time, on r²SCAN's bands with spin–orbit coupling and without rVV10", "program": "The DFT code and BoltzTraP2 26.3.1", "known_error": "In our tests on six undoped semimetals at 300 K, it had the wrong sign in four, and missed the measured coefficients by 9 to 177 μV/K. In later tests with the DFT code on ScAs and WSi₂, whose bands overlap by over 1 eV, it had the right signs, and missed their small coefficients by up to 7 μV/K. In our tests on 18 doped crystals with gaps under 1 eV in r²SCAN, it missed 76 measured coefficients by 24 μV/K in the median, and nine in ten by under 100."}, "notes": ["BoltzTraP2 interpolated the bands from 452 k-points that symmetry leaves distinct, and misses further points near the edges by about 3 meV.", "Each mass is that of one parabolic band with as many holes and the same conductivity or Seebeck coefficient. Those are of the holes alone, and count the undoped crystal's own among them.", "The values without an axis are for grains of all orientations side by side. In so low a symmetry the axes are the conductivity's principal ones, which are found anew at each doping and temperature.", "While one sign of carrier conducts, the coefficient depends on how the relaxation time changes with energy, and not on its length. The second set of values has scattering in proportion to the density of states, which in doped crystals missed measurements by more, nearly always falling short, and sometimes had the wrong sign. Among undoped semimetals it had the measured sign in CoSi, NbP, NbAs, TaAs and ScAs, but on r²SCAN's bands not in Fe₂VAl.", "The highest power factor is sought among the dopings of 10¹⁷ to 10²¹ per cm³ that give the coefficient the carriers' own sign, and leave the Fermi level within 0.5 eV of the overlap.", "Doping only moves the Fermi level in the static crystal's bands, which is crude at 10²¹ per cm³. Phonon drag and polarons are left out, and whether the crystal can be so doped or so heated isn't calculated."], "caution": "Some of these results are doubtful; see the notes after them.", "structure": {"cell": {"a": 7.319, "b": 12.686, "c": 7.314, "beta": 109.46}, "sites": [["Hg", "4a", 0, 0.0821, 0], ["Hg", "4a", 0.0131, 0.2441, 0.5035], ["Hg", "4a", 0.0138, 0.4093, 0.0145], ["Se", "4a", 0.3844, 0.0843, 0.1299], ["S", "4a", 0.3835, 0.2535, 0.632], ["S", "4a", 0.3836, 0.4171, 0.1302]], "relaxed_in": "r²SCAN+rVV10", "starting_structure": "a calculated one from the Alexandria database"}, "values": {"net_doping_per_cm3": [1e+18, 1e+19, 1e+20, 1e+21], "seebeck_coefficient_microvolt_per_K": {"300 K": [-31, 102, 172, 52], "600 K": [-33, 20, 208, 95], "900 K": [-29, -3, 179, 127]}, "seebeck_coefficient_with_scattering_by_density_of_states_microvolt_per_K": {"300 K": [-57, -96, -137, 32], "600 K": [-44, -58, -123, 32], "900 K": [-39, -46, -91, -22]}, "seebeck_coefficient_by_axis_microvolt_per_K": {"best conducting": {"300 K": [-23, 109, 164, 52], "600 K": [-29, 25, 204, 95], "900 K": [-26, 1, 180, 125]}, "second": {"300 K": [-34, 98, 174, 51], "600 K": [-34, 18, 208, 96], "900 K": [-29, -3, 180, 131]}, "third": {"300 K": [-38, 98, 178, 52], "600 K": [-36, 16, 210, 94], "900 K": [-32, -6, 177, 124]}}, "conductivity_over_relaxation_time_1e18_per_ohm_m_s": {"300 K": [0.85, 0.81, 3.7, 35], "600 K": [2.2, 2.1, 4.1, 35], "900 K": [4.0, 3.8, 4.9, 33]}, "conductivity_over_relaxation_time_by_axis_1e18_per_ohm_m_s": {"best conducting": {"300 K": [0.91, 0.9, 4.1, 36], "600 K": [2.3, 2.1, 4.3, 36], "900 K": [4.1, 3.9, 5.1, 34]}, "second": {"300 K": [0.85, 0.79, 3.6, 35], "600 K": [2.2, 2.0, 4.0, 34], "900 K": [4.0, 3.8, 4.9, 34]}, "third": {"300 K": [0.8, 0.73, 3.4, 35], "600 K": [2.2, 2.0, 3.9, 34], "900 K": [3.9, 3.7, 4.7, 32]}}, "undoped_seebeck_coefficient_microvolt_per_K": {"300 K": -45, "600 K": -38, "900 K": -32}, "undoped_seebeck_coefficient_with_scattering_by_density_of_states_microvolt_per_K": {"300 K": -51, "600 K": -42, "900 K": -38}, "undoped_seebeck_coefficient_by_axis_microvolt_per_K": {"best conducting": {"300 K": -38, "600 K": -34, "900 K": -29}, "second": {"300 K": -47, "600 K": -38, "900 K": -32}, "third": {"300 K": -51, "600 K": -41, "900 K": -35}}, "undoped_conductivity_over_relaxation_time_1e18_per_ohm_m_s": {"300 K": 0.9, "600 K": 2.3, "900 K": 4.0}, "undoped_conductivity_over_relaxation_time_by_axis_1e18_per_ohm_m_s": {"best conducting": {"300 K": 0.95, "600 K": 2.3, "900 K": 4.1}, "second": {"300 K": 0.9, "600 K": 2.3, "900 K": 4.0}, "third": {"300 K": 0.85, "600 K": 2.2, "900 K": 3.9}}, "undoped_carriers_of_each_sign_per_cm3": {"300 K": 2.4e+18, "600 K": 8.1e+18, "900 K": 1.8e+19}, "fermi_level_below_the_valence_band_top_eV": {"300 K": [-0.07, -0.04, 0.04, 0.21], "600 K": [-0.14, -0.11, -0.01, 0.2], "900 K": [-0.21, -0.19, -0.07, 0.18]}, "conductivity_mass_in_electron_masses": {"300 K": [0.78, 0.78, 0.78, 0.8], "600 K": [0.79, 0.79, 0.79, 0.81], "900 K": [0.81, 0.81, 0.81, 0.85]}, "seebeck_mass_in_electron_masses": {"300 K": [1.7, 1.7, 1.7, 1.7], "600 K": [1.7, 1.7, 1.7, 1.7], "900 K": [1.7, 1.7, 1.7, 1.6]}, "highest_power_factor_over_relaxation_time_1e10_W_per_m_K2_s": {"300 K": 12, "600 K": 33, "900 K": 54}, "doping_at_that_power_factor_per_cm3": {"300 K": 2e+20, "600 K": 6e+20, "900 K": 8e+20}, "seebeck_coefficient_at_that_power_factor_microvolt_per_K": {"300 K": 118, "600 K": 130, "900 K": 139}, "overlap_of_these_bands_eV": 0.01}, "ground_state": {"method": "r²SCAN+rVV10", "program": "dft", "energy_above_hull_meV_per_atom": 38, "magnetic_order": "none"}, "notes_on_the_results": {"notes": ["The undoped crystal's own electrons and holes change the coefficient by 10 μV/K or more up to 10¹⁹ per cm³ at 300 K, up to 10²⁰ at 600 K and up to 10²⁰ at 900 K, and the second set's often at heavier doping and lower temperature too. Those values, of which some even have their sign reversed, hang on the overlap, and on giving electrons and holes the same relaxation time. r²SCAN can close a real gap.", "The bands have next to no gap or overlap, against a gap or overlap of under 0.05 eV without spin–orbit coupling. A narrow gap or an overlap can change much with the method, and these results with it.", "Within 0.3 eV of their top, the valence bands have maxima at a point near k = (0, 0.07, 0) (one valley, shared by 2 bands). Here k is in the reciprocal axes of the conventional cell. Valleys with a barrier of under 15 meV between them count as one.", "If the real crystal has a gap, even HSE06 may leave it too narrow or closed, since the structure was relaxed without one, which can move the bonds that set it.", "The undoped values hang on the overlap, and the coefficient above all on the assumption that electrons and holes have the same relaxation time.", "The remaining notes are on the crystal's structure and ground state.", "The ground state's bands, in r²SCAN+rVV10, touch or overlap only slightly, and that functional can close a real gap."]}, "run_times": {"this_property": ["r²SCAN single point, 2 runs (12 atoms): 14 s (36 k-points) and 5.3 min (288 k-points) on 4 vCPUs.", "r²SCAN single point with band energies (12 atoms, 135 k-points, bands at 241 k-points): 4 s on one H100 GPU.", "r²SCAN single point with band energies, 2 runs (12 atoms, 135 k-points): 28 s (bands at 10 k-points) and 63 s (bands at 5 k-points) on 4 vCPUs.", "r²SCAN+SOC single point with band energies, 5 runs (12 atoms, 192 k-points): from 1.7 min (bands at 39 k-points) to 2.7 min (bands at 150 k-points) on 16 vCPUs (AMD EPYC), summing to 11 min.", "BoltzTraP2, band interpolation and Boltzmann transport (12 atoms, 12 bands, 452 irreducible k-points): 26 s on 4 vCPUs (AMD EPYC).", "BoltzTraP2, band interpolation and search for valleys (12 atoms, 12 bands, 452 irreducible k-points): 20 s on 4 vCPUs (AMD EPYC).", "Together these used 3.4 vCPU-hours and 4 s of an H100."]}}